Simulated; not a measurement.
{"formula": "InGa2Sn3", "space_group": "Pn-3m", "property": "plasma frequency and Fermi velocity", "method": {"name": "r²SCAN", "program": "The DFT code and BoltzTraP2 26.3.1", "known_error": "In our tests on 28 metals, its plasma frequencies missed the measured ones by 13% in the median and were mostly too high, most of all in the magnets Fe and FeSn, at 1.7 and 2.6 times the measured."}, "notes": ["BoltzTraP2 interpolated the bands from 1120 irreducible k-points. The sums over the Fermi surface are at 300 K, without spin–orbit coupling. The plasma frequency is Drude's, unscreened. All electrons are taken to have one mean free path λ, which isn't calculated. Correlations that make electrons heavier are left out.", "The remaining notes are on the crystal's structure and ground state.", "r²SCAN puts grey tin, the reference for Sn, about 0.1 eV per atom too far below white tin, the metal (against the real difference in Mehl et al., arXiv:2010.07168). So a metal's formation energy can be about 0.1 eV too high for each Sn atom, as our fit to measured intermetallics also finds, with a wide scatter. That changes its energy above the hull only where elemental Sn is a competing phase."], "structure": {"origin_choice": 2, "cell": {"a": 6.819}, "sites": [["In", "2a", 0.25, 0.25, 0.25], ["Ga", "4b", 0, 0, 0], ["Sn", "6d", 0.25, 0.75, 0.75]], "relaxed_in": "r²SCAN", "starting_structure": "a calculated one from the Alexandria database"}, "values": {"plasma_frequency_eV": 7.22, "rms_fermi_velocity_1e5_m_per_s": 10.3, "resistivity_times_mean_free_path_1e-16_ohm_m2": 10.5}, "ground_state": {"method": "r²SCAN", "program": "dft", "energy_above_hull_meV_per_atom": 162, "magnetic_order": "none"}, "notes_on_the_results": {"notes": ["On their own k-mesh, these sums have 0.50 states per eV and atom at the Fermi level."]}, "run_times": {"this_property": ["r²SCAN single point with band energies, 2 runs (12 atoms, 128 k-points): 25 s (bands at 19 k-points) and 27 s (bands at 40 k-points) on 4 vCPUs.", "r²SCAN single point with band energies, 9 runs (12 atoms, 128 k-points): from 15 s (bands at 182 k-points) to 60 s (bands at 1,120 k-points) on 16 vCPUs, summing to 4.2 min.", "BoltzTraP2, band interpolation and Boltzmann transport, 6 runs (12 atoms, 9 bands): from 9 s (19 irreducible k-points) to 31 s (1,120 irreducible k-points) on 4 vCPUs (AMD EPYC), summing to 1.8 min.", "Together these used 78 vCPU-minutes."]}}